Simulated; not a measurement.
{"formula": "InSCl", "space_group": "P2_1/c", "property": "spin–orbit splittings at the band edges", "method": {"name": "r²SCAN with spin–orbit coupling", "program": "dft", "known_error": "In our tests on 11 semiconductors with no atom heavier than tellurium, r²SCAN's split-off energies were typically 5% under the measured ones (in Carrier and Wei, arXiv:cond-mat/0403409), while its gaps are usually too narrow, and its spin splittings have had only one test against measurement (Sakano et al., arXiv:1205.3005)."}, "notes": ["The bands, and so the gap, were made self-consistent with spin–orbit coupling, with no atom moved.", "The crystal has an inversion, which with time reversal keeps every level twofold, so no band's spins are split.", "The remaining notes are on the crystal's structure and ground state.", "The gap in r²SCAN+rVV10 is typically 20 to 30% too narrow, by our tests."], "caution": "The crystal's structure or ground state is in some doubt; see the notes after the results.", "structure": {"cell": {"a": 6.441, "b": 7.345, "c": 6.714, "beta": 112.4}, "sites": [["In", "4e", 0.0274, 0.1265, 0.2319], ["S", "4e", 0.2346, 0.122, 0.9741], ["Cl", "4e", 0.256, 0.6225, 0.0156]], "relaxed_in": "r²SCAN+rVV10", "starting_structure": "a calculated one from the Alexandria database"}, "values": {"r²SCAN_gap_without_the_coupling_eV": 2.88, "r²SCAN_gap_with_the_coupling_eV": 2.88, "valence_top_at": "Γ", "conduction_bottom_at": "Γ", "valence_spin_splitting_meV": 0, "valence_spin_splitting_coefficient_α_eV_Å": 0, "conduction_spin_splitting_meV": 0, "conduction_spin_splitting_coefficient_α_eV_Å": 0}, "ground_state": {"method": "r²SCAN+rVV10", "program": "dft", "energy_above_hull_meV_per_atom": 0, "magnetic_order": "none"}, "notes_on_the_results": {"notes": ["Without the coupling, neither edge is a threefold level that lies clear of the other bands, so no split-off energy is given.", "The remaining notes are on the crystal's structure and ground state.", "Learned potentials relaxed some other structures of this formula and put them higher, and DFT didn't calculate them, so one may still be lower."]}, "run_times": {"this_property": ["r²SCAN single point, 2 runs (12 atoms): 12 s (45 k-points) and 35 s (150 k-points) on 4 vCPUs (Intel Xeon).", "r²SCAN single point with band energies (12 atoms, 45 k-points, bands at 98 k-points): 11 s on 16 vCPUs (Intel Xeon).", "r²SCAN single point with band energies (12 atoms, 45 k-points, bands at 5 k-points): 9 s on 4 vCPUs (Intel Xeon).", "r²SCAN+SOC single point with band energies (12 atoms, 45 k-points, with a search for the band edges over many further k-points): 30 s on 16 vCPUs (Intel Xeon).", "Together these used 15 vCPU-minutes."]}}